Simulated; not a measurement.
{"formula": "Rb3MnF7", "space_group": "P4/mbm", "property": "magnetic ordering temperature, exchange couplings and magnons", "method": {"name": "r²SCAN+U (U = 1.7 eV on Mn) fit to collinear orders' energies, with a classical Monte Carlo", "program": "The DFT code and UppASD 6.0.2", "known_error": "On oxides and fluorides with a U it was mostly too low, and came within a quarter of the measured ordering temperature for 7 of 9 in our first test but only 1 of 11 in a second, where it gave 0.1 to 2 times the measured one, and it was far too high for a ferromagnetic iodide."}, "notes": ["These values belong to the calculated collinear order, which may well not be the real one, and another order would have others.", "The couplings are from the energies of collinear orders, with the relaxed crystal held. 13 runs were made, in cells of up to 44 atoms. The k-meshes have 12 to 24 points.", "The model leaves out anisotropy, which can hold a collinear order against a small gain.", "The Curie–Weiss temperature is much rougher than an ordering temperature, and can have the wrong sign where couplings compete.", "A coupling's neighbours are the number of such pairs that an atom of its first site has, on average.", "With the same couplings, quantum spins S would have mean-field and Curie–Weiss temperatures (S + 1)/S times as large as these classical ones.", "With a U the couplings and magnons may still be too strong. Classical spins order too low, which can hide that in the temperature.", "The remaining notes are on the crystal's structure and ground state.", "In our tests on five chlorides and bromides, the gap in r²SCAN with a U was up to 1.5 eV too narrow. We have tested no fluoride, whose gap may be several eV too narrow.", "r²SCAN+U can choose the wrong magnetic order, or give one to a crystal that really has none."], "caution": "Some of these results are doubtful; see the notes after them.", "values": {"curie_temperature_K": null, "mean_field_temperature_K": null, "curie_weiss_temperature_K": 2.5, "model_keeps_the_order": false, "magnon_bandwidth_meV": null, "mean_spins_with_what_they_induce_μB": {"Mn": 3.0}, "chief_couplings": [{"pair": "Mn–Mn", "distance_Å": 5.65, "neighbours": 4, "J_meV": 0.18}, {"pair": "Mn–Mn", "distance_Å": 5.88, "neighbours": 2, "J_meV": -0.05}, {"pair": "Mn–Mn", "distance_Å": 7.99, "neighbours": 4, "J_meV": 0.0}, {"pair": "Mn–Mn", "distance_Å": 8.15, "neighbours": 8, "J_meV": 0.01}]}, "structure": {"cell": {"a": 7.989, "c": 5.881}, "sites": [["Rb", "2a", 0, 0, 0], ["Rb", "4h", 0.1897, 0.6897, 0.5], ["Mn", "2d", 0, 0.5, 0], ["F", "2b", 0, 0, 0.5], ["F", "4g", 0.1601, 0.6601, 0], ["F", "8k", 0.3881, 0.8881, 0.2207]], "relaxed_in": "r²SCAN+U (U = 1.7 eV on Mn)", "starting_structure": "a measured one from the Crystallography Open Database"}, "ground_state": {"method": "r²SCAN+U", "program": "dft", "energy_above_hull_meV_per_atom": 0, "magnetic_order": "ferromagnetic", "kind_of_order_is_decided_in_this_method": false}, "notes_on_the_results": {"notes": ["They are fitted to E = −Σ J e·e over pairs of unit vectors, so a positive J favours parallel spins. There are 4 couplings, out to 8.2 Å, which take in those of longer bonds. The fit misses the energies by 0.00 meV per spin, where those energies span 0.80 meV per spin. One of the orders lies 0.05 meV per spin below the calculated order.", "All of one atom's couplings add up to: Mn +0.66 meV.", "Cooled in UppASD, the model ends in another collinear order, 0.05 meV per spin below this order. That gain is 13.6% of the cooled state's energy. In that state the Mn–Mn pairs at 5.88 Å that are parallel in this order have a mean cosine of −1.00, and the Mn–Mn pairs at 8.15 Å that are parallel in this order have a mean cosine of −1.00.", "In a classical Monte Carlo (UppASD) the cooled state orders at 1.8 K, against 2.9 K in mean field. Since that state isn't the collinear order that was calculated, neither of its temperatures is given as a value.", "The remaining notes are on the crystal's structure and ground state.", "The magnetic order is undecided, since the lowest states are too close to rank with confidence."]}, "run_times": {"this_property": ["r²SCAN+U single point, 3 runs (spin-polarised): from 16 s (22 atoms, 24 k-points) to 47 s (44 atoms, 12 k-points) on 4 vCPUs (AMD EPYC), summing to 87 s.", "r²SCAN+U single point, 10 runs (44 atoms, spin-polarised): from 13 s (18 k-points) to 19 s (16 k-points) on 16 vCPUs (AMD EPYC), summing to 2.6 min.", "UppASD, classical Heisenberg Monte Carlo temperature scan with the model's ground state (2 spins and 18 couplings per cell, supercells of some thousands of spins): 16 s on 16 vCPUs (Intel Xeon).", "Together these used 52 vCPU-minutes."]}}